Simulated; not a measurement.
{"step": "SiHF3* → SiF3* + H*", "face": "TaSi₂(10-12)", "about": "Part of a network of reactions for the thermal atomic layer deposition of TaSi2 on itself. The slab was cut from the crystal at rev-vdW-DF2's lattice (a = 4.800, c = 6.586 Å), and is 7.6 Å thick, with its lowest 52% of atoms held and Si outermost. In rev-vdW-DF2 it had the lowest surface energy of 24 endings of 6 low-index faces that aren't polar, each in its smallest cell, at chemical potentials midway between those of the film's equilibria with its two neighbouring solids. In rev-vdW-DF2's tests of this slab with Cl, CO and an adatom, a finer k-mesh than the energies' moved an energy of adsorption by up to 0.009 eV (0.6%), a wider cell (where the site was the same) by 0.01 eV (0.7%), and more held layers by 0.06 eV (3.8%), where the percentages are of those energies' mean size.", "method": "Plane-wave PAW DFT in our DFT code. rev-vdW-DF2 made the structures and vibrations, from starts that learned potentials proposed, and r²SCAN+rVV10, optB88-vdW and RPBE are single points on those structures. optB88-vdW is close kin to rev-vdW-DF2, so their agreement shows little, and RPBE has no dispersion, so it binds large fragments too weakly. A star marks what is adsorbed. Each fragment is alone in its cell on a clean face, where a film that grows is crowded and rough. Energies are electronic, with no zero-point energy unless they say so. The slab is Ta27Si60, with its lowest 45 atoms held, in a cell of 1.53 nm² by 25 Å, with a dipole correction. Its k-mesh is 2×2 shifted for structures and 3×3 shifted for energies, which are extrapolated from a Gaussian smearing of 0.2 eV. Each energy had a search for lower electronic states. rev-vdW-DF2's also tested for a magnet, and the other methods have spin only where it found one. Wavenumbers are with the slab held still, so by the reduced mass the stretch of a bond to one of its atoms is too low, by up to about half where that atom is much the lighter. Reactants and products are each at their lowest found, and apart, from runs that aren't among those timed here. For a metal complex that any cycle doses, a whole silane, H2, O2, O3 and N2O, that is only among the forms in which it lands from the gas. Free molecules and solids were relaxed in rev-vdW-DF2 too, in cells and meshes of their own, and each method has one cutoff for them and the slab. Atoms count as bonded within 1.22 times the sum of their covalent radii plus 0.1 Å, and hollows of different stacking aren't told apart.", "search": "The learned potential PET-MAD began 18 scans and 40 guesses with the bonds half made, and refined the lowest, which it also tried at 24 other places. Another learned potential climbed from 32 copies of the lowest tops. DFT tried 3 of the lowest paths, and a lower one may exist. Moves between sites and conformers are taken to be faster than the step. One calculator jumped between all these structures, which is the likely cause of any warning on its trajectory's energy.", "known_errors": ["Against 15 barriers of small molecules on Ru, Rh, Ir and NiAl, derived from measurements (three are those of functionals that match molecular beams, one of them RPBE), the mean absolute error was 0.41 eV (46% of the mean size) in rev-vdW-DF2, 0.50 (55%) in r²SCAN+rVV10, 0.35 (39%) in optB88-vdW and 0.16 (18%) in RPBE. On average rev-vdW-DF2 put the 7 from the gas 0.56 eV (77%) too low, the 5 splittings on the surface 0.29 eV (31%) too low and the 3 recombinations 0.28 eV (22%) too high. In rev-vdW-DF2, 29 differences between them of over 0.2 eV (0.87 on average) were 58% off, and 86% had the right sign. So rev-vdW-DF2 missed our pass mark (0.2 eV and 25%, with differences under 50% off and 85% right in sign). RPBE met it. Trends between faces are barely tested. No measured case had a halogen, a precursor or a large ligand, or was on Mo or a silicide.", "A random 162 steps were searched again on PET-MAD alone, about three times as hard and from another seed. In rev-vdW-DF2 its top was over 0.1 eV lower (about 14% of a typical barrier) in 24, and that much higher in 11. Only 10 of the lower ones were converged saddles that lead to the products, and those were at most 0.5 eV lower.", "As a test of the program alone, VASP made r²SCAN+rVV10 single points on the same structures for 1099 steps of smaller fragments without spin. Its barriers differed from our DFT code's by a mean 0.004 eV (0.6% of their mean size), and by at most 0.03."], "outcome": "On the lowest proposed path DFT found no saddle, and its start relaxed straight to the products. The top is no stationary point: DFT relaxed it with its reacting coordinates held where PET-MAD's path was highest, and with springs on any other bond within the adsorbate that was about to part.", "top_above_the_reactants_eV": {"rev-vdW-DF2": 0.0, "r²SCAN+rVV10": -0.1, "optB88-vdW": 0.13, "RPBE": 0.39, "range": "0.49 eV, 316% of their mean size (0.23 eV without RPBE)"}, "top_above_the_free_molecule_eV": {"r²SCAN+rVV10": -0.37, "optB88-vdW": -0.17, "RPBE": 0.46, "signs": "differ, but only by RPBE's"}, "reaction_energy_eV": {"rev-vdW-DF2": -0.66, "r²SCAN+rVV10": -0.76, "optB88-vdW": -0.57, "RPBE": -0.37, "range": "0.39 eV, 66% of their mean size (0.19 eV without RPBE)", "signs": "agree"}, "rates": {"about": "By transition-state theory, at kT/h over the highest in free energy of the top and the two sides, with no tunnelling, diffusion or count of equivalent paths. Where two fragments meet, a constant is per site, and is to be multiplied by both coverages. The adsorbate's atoms vibrate harmonically on a rigid slab, with imaginary modes and those under 50 cm⁻¹ raised to that, which understates the entropy of what is loosely bound.", "°C": [200, 300, 400], "forward": {"rev-vdW-DF2_zero_point_change_to_the_top_eV": -0.11, "rev-vdW-DF2_prefactor_over_the_top_at_300_°C_per_s": "2.4e+11", "log10_rate_constant_per_s": {"rev-vdW-DF2": [12.6, 12.4, 12.3], "r²SCAN+rVV10": [13.0, 13.1, 13.0], "optB88-vdW": [11.1, 11.2, 11.3], "RPBE": [8.4, 9.0, 9.4], "range": [4.6, 4.1, 3.6], "range_without_RPBE": [1.9, 1.9, 1.7]}}, "backward": {"rev-vdW-DF2_zero_point_change_to_the_top_eV": -0.05, "rev-vdW-DF2_prefactor_over_the_top_at_300_°C_per_s": "3.8e+12", "log10_rate_constant_per_s": {"rev-vdW-DF2": [6.1, 7.3, 8.1], "r²SCAN+rVV10": [5.5, 7.1, 8.1], "optB88-vdW": [5.6, 6.9, 7.8], "RPBE": [5.0, 6.4, 7.4], "range": [1.1, 0.9, 0.7], "range_without_RPBE": [0.6, 0.4, 0.3]}}, "from_the_gas": {"about": "Of an ideal gas that is trapped at every collision, and then either leaves or takes this step, on 15 sites a nm².", "collisions_per_site_and_s_at_10_Pa": [8700.0, 7900.0, 7300.0], "log10_chance_per_collision": {"rev-vdW-DF2": [-0.6, -1.0, -1.2], "r²SCAN+rVV10": [-0.2, -0.3, -0.4], "optB88-vdW": [-1.3, -1.5, -1.7], "RPBE": [-8.0, -7.1, -6.4], "range": [7.8, 6.8, 6.0], "range_without_RPBE": [1.1, 1.2, 1.3]}}}, "in_rev-vdW-DF2": {"apart": {"SiHF3*": "no bond to the slab", "SiF3*": "Si to 1 Ta", "H*": "H to 1 Si and 1 Ta"}, "along_the_path": {"top": {"eV_against_the_top_on_the_structures_mesh": 0.0, "parting_Si2–H3_Å": 2.06, "bonded": "Si to 1 Si and 1 Ta; H to 1 Ta; F to 1 Ta"}, "after": {"eV_against_the_top_on_the_structures_mesh": -0.21, "parting_Si2–H3_Å": 2.36, "bonded": "Si to 1 Ta; H to 1 Si and 1 Ta"}}, "at_the_top": {"bonds_to_the_slab_Å": {"Si2–Ta(s)": [2.59], "Si2–Si(s)": [2.91], "H3–Ta(s)": [1.86], "F4–Ta(s)": [2.6]}, "own_bonds_Å": {"F1–Si2": 1.61, "Si2–F4": 1.68, "Si2–F5": 1.62}, "bader_charge_e": -0.74, "bader_charges_e": {"F1": -0.86, "Si2": 2.19, "H3": -0.33, "F4": -0.88, "F5": -0.85}, "work_function_eV": {"clean": 4.94, "with_it": 5.26}, "d_band_centre_of_the_bonded_atoms_when_clean_eV": 0.62, "largest_move_of_a_slab_atom_Å": 0.29, "wavenumbers_cm-1": "330i 45 68 96 162 173 178 275 317 414 460 651 798 830 1562", "structure_Å": "F1 0.00 0.00 2.57; Si2 0.89 0.90 1.57; H3 2.38 -0.41 1.04; F4 -0.10 2.23 1.34; F5 1.96 1.54 2.61; Ta(s) 1.75 -0.06 -0.68; Si(s) 2.80 2.40 -0.05; Ta(s) 0.39 2.81 -1.15"}}, "notes": ["SiHF3* is taken as it lands from the gas, with no full bond from its Si to the slab. A form with one may be much lower, and may be the one in which it lands on another face.", "In r²SCAN+rVV10 the top lies below the reactants or the products, so the barrier is only the rise to the higher of those."], "run_times": ["a search for a fragment's poses with the learned potential PET-MAD (92 atoms): 400 s on 16 vCPUs (AMD EPYC).", "a search for a step's saddles with the learned potential PET-MAD (92 atoms): 746 s on 16 vCPUs (AMD EPYC).", "rev-vdW-DF2 search for a saddle and its ends in our DFT code, with the learned potential PET-MAD choosing the steps, 2 runs (92 atoms): 352 to 967 s each on 16 vCPUs (AMD EPYC).", "rev-vdW-DF2 relaxation of a slab in our DFT code (87 atoms): 36 s on 16 vCPUs (AMD EPYC).", "rev-vdW-DF2 single point on a slab in our DFT code, with a search for lower electronic states, 3 runs (87 to 92 atoms): 24 to 349 s each on 16 vCPUs (AMD EPYC).", "r²SCAN+rVV10 single point on a slab in our DFT code, with a search for lower electronic states, 2 runs (87 to 92 atoms): 135 to 156 s each on 16 vCPUs (AMD EPYC).", "optB88-vdW single point on a slab in our DFT code, with a search for lower electronic states, 2 runs (87 to 92 atoms): 43 to 62 s each on 16 vCPUs (AMD EPYC).", "RPBE single point on a slab in our DFT code, with a search for lower electronic states, 2 runs (87 to 92 atoms): 37 to 48 s each on 16 vCPUs (AMD EPYC).", "searches for saddles and their ends with a learned potential, and not DFT (92 atoms): 19 s on one shared H100.", "rev-vdW-DF2 force constants of an adsorbate by finite differences in our DFT code (92 atoms): 439 s on 16 vCPUs (AMD EPYC)."]}